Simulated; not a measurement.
{"formula": "SrMgH4", "space_group": "Cmc2_1", "property": "electric field gradients and quadrupole couplings", "method": {"name": "r²SCAN", "program": "dft", "known_error": "In our tests on 74 crystals, 83 quadrupole couplings of various elements lay typically 10% from the measured ones, and within 25% four times in five, though small ones can be far off."}, "notes": ["The gradients are for atoms at rest. Vzz is the tensor's principal value of largest size. A coupling is the size of eQVzz/h, for the isotope's tabulated quadrupole moment Q (Stone, IAEA, INDC(NDS)-0833, 2021). A site's number counts its element's sites in the structure's order.", "Our tests had no ²H.", "The remaining notes are on the crystal's structure and ground state.", "The gap in r²SCAN is typically 20 to 30% too narrow, by our tests."], "caution": "Some of these results are doubtful; see the notes after them.", "values": {"sites": {"Sr": {"Vzz_1e21_V_per_m2": 5.85, "asymmetry": 0.28, "isotope": "87Sr", "quadrupole_coupling_size_MHz": 43.1, "highest_NQR_line_MHz": 7.14}, "Mg": {"Vzz_1e21_V_per_m2": 0.91, "asymmetry": 0.92, "Vzz_axis": "along a (towards a neighbouring H)", "isotope": "25Mg", "quadrupole_coupling_size_MHz": 4.37, "highest_NQR_line_MHz": 1.17}, "H1": {"Vzz_1e21_V_per_m2": 0.53, "asymmetry": 0.29, "isotope": "2H", "quadrupole_coupling_size_MHz": 0.037, "highest_NQR_line_MHz": 0.03}, "H2": {"Vzz_1e21_V_per_m2": 0.176, "asymmetry": 0.65, "isotope": "2H", "quadrupole_coupling_size_MHz": 0.012, "highest_NQR_line_MHz": 0.011}, "H3": {"Vzz_1e21_V_per_m2": 0.32, "asymmetry": 0.44, "isotope": "2H", "quadrupole_coupling_size_MHz": 0.022, "highest_NQR_line_MHz": 0.019}, "H4": {"Vzz_1e21_V_per_m2": 0.46, "asymmetry": 0.11, "isotope": "2H", "quadrupole_coupling_size_MHz": 0.032, "highest_NQR_line_MHz": 0.025}}}, "structure": {"cell": {"a": 3.956, "b": 13.513, "c": 5.562}, "sites": [["Sr", "4a", 0, 0.1515, 0], ["Mg", "4a", 0, 0.4153, 0.0444], ["H", "4a", 0, 0.0752, 0.5733], ["H", "4a", 0, 0.3, 0.2464], ["H", "4a", 0, 0.3338, 0.7682], ["H", "4a", 0, 0.4616, 0.3858]], "relaxed_in": "r²SCAN", "starting_structure": "a calculated one from the Materials Project"}, "ground_state": {"method": "r²SCAN", "program": "dft", "energy_above_hull_meV_per_atom": 0, "magnetic_order": "none"}, "notes_on_the_results": {"notes": ["Where the asymmetry is near 1, Vzz's sign and axis say little.", "The remaining notes are on the crystal's structure and ground state.", "Learned potentials relaxed some other structures of this formula and put them higher, and DFT didn't calculate them, so one may still be lower."]}, "run_times": {"this_property": ["r²SCAN single point with electric field gradients (12 atoms, 320 k-points): 11 s on 4 vCPUs (AMD EPYC)."]}}